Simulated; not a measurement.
{"formula": "Mg6Rh5", "space_group": "Immm", "property": "plasma frequency and Fermi velocity", "method": {"name": "r²SCAN", "program": "The DFT code and BoltzTraP2 26.3.1", "known_error": "In our tests on 28 metals, its plasma frequencies missed the measured ones by 13% in the median and were mostly too high, most of all in the magnets Fe and FeSn, at 1.7 and 2.6 times the measured."}, "notes": ["BoltzTraP2 interpolated the bands from 484 irreducible k-points. The sums over the Fermi surface are at 300 K, without spin–orbit coupling. The plasma frequency is Drude's, unscreened. All electrons are taken to have one mean free path λ, which isn't calculated. Correlations that make electrons heavier are left out."], "structure": {"cell": {"a": 4.36, "b": 6.197, "c": 13.034}, "sites": [["Mg", "4g", 0, 0.2549, 0], ["Mg", "8l", 0, 0.247, 0.3359], ["Rh", "2b", 0, 0.5, 0.5], ["Rh", "4i", 0, 0, 0.1643], ["Rh", "4j", 0.5, 0, 0.3293]], "relaxed_in": "r²SCAN", "starting_structure": "a calculated one from the Alexandria database"}, "values": {"plasma_frequency_eV": 4.55, "rms_fermi_velocity_1e5_m_per_s": 5.36, "resistivity_times_mean_free_path_1e-16_ohm_m2": 13.7, "lowest_plasma_frequency_eV": 3.89, "highest_plasma_frequency_eV": 4.86, "resistivity_times_mean_free_path_along_best_axis_1e-16_ohm_m2": 11.6, "resistivity_times_mean_free_path_along_worst_axis_1e-16_ohm_m2": 17.5}, "ground_state": {"method": "r²SCAN", "program": "dft", "energy_above_hull_meV_per_atom": 48, "magnetic_order": "none"}, "notes_on_the_results": {"notes": ["The plasma frequency is 4.86 eV along a, 4.83 along b and 3.89 along c, with a root mean square of 4.55. On their own k-mesh, these sums have 0.44 states per eV and atom at the Fermi level.", "The resistivity times λ is 11.6 × 10⁻¹⁶ Ω m² along a, 13.3 along b and 17.5 along c, with a harmonic mean of 13.7."]}, "run_times": {"this_property": ["r²SCAN single point with band energies, 5 runs (11 atoms, 243 k-points): from 8 s (bands at 77 k-points) to 16 s (bands at 320 k-points) on 16 vCPUs (AMD EPYC), summing to 64 s.", "BoltzTraP2, band interpolation and Boltzmann transport, 3 runs (11 atoms, 7 bands): from 7 s (77 irreducible k-points) to 9 s (484 irreducible k-points) on 4 vCPUs (AMD EPYC), summing to 25 s.", "Together these used 19 vCPU-minutes."]}}